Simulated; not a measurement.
{"formula": "C12H8Cl2N4Pd", "space_group": "P2_1/c", "property": "relaxed structure and formation energy", "method": {"name": "r²SCAN+rVV10", "program": "dft", "known_error": "On molecular and organic crystals with hydrogen in our tests, none with a Hubbard U, it put 14 formation energies 0.1 eV per atom below their measured enthalpies, and made volumes 5% too small, on average. Its competing phases and elements may have used any of our builds. Put on one zero, their energies agreed within 0.13 meV per atom in nine of ten, but about one magnetic run in fifty ended in another state."}, "notes": ["The hull is built from a list of measured and predicted phases of these elements, in the same method. Most of those were relaxed by a learned potential and then loosely by DFT, which in a few left the potential's cell as it was.", "In our tests the cohesive energies of 22 transition metals missed by 0.4 eV per atom on average, and a compound carries its elements' errors in proportion.", "The formation energy leaves out zero-point energy, which matters with so much hydrogen.", "The cohesive energy is relative to free atoms, and not to free molecules.", "An organic compound can lie far above the hull and still keep, since its bonds change only over high barriers.", "The groups are judged by their atoms' distances, and leave out bonds to metals.", "A label such as C1 counts that element's sites, in the structure's order.", "The formation energy is relative to fcc Pd (ferromagnetic in r²SCAN+rVV10, unlike the real metal; the moments lower that metal by about 10 meV per Pd atom), graphite, N₂ molecules, H₂ molecules and Cl₂ molecules.", "Our list of phases has no other structure of this formula, so none was compared."], "caution": "Some of these results are doubtful; see the notes after them.", "structure": {"cell": {"a": 3.78, "b": 25.669, "c": 7.373, "beta": 108.25}, "sites": [["Pd", "2a", 0, 0, 0], ["C", "4e", 0.0552, 0.1566, 0.8273], ["C", "4e", 0.1062, 0.1099, 0.925], ["C", "4e", 0.2037, 0.6584, 0.8557], ["C", "4e", 0.2692, 0.7052, 0.9645], ["C", "4e", 0.3337, 0.5682, 0.8262], ["C", "4e", 0.4004, 0.6135, 0.9335], ["N", "4e", 0.0854, 0.5668, 0.6506], ["N", "4e", 0.3289, 0.7423, 0.058], ["H", "4e", 0.2147, 0.1907, 0.8907], ["H", "4e", 0.3066, 0.1055, 0.0657], ["H", "4e", 0.3959, 0.1127, 0.4257], ["H", "4e", 0.4828, 0.5326, 0.8792], ["Cl", "4e", 0.1198, 0.5428, 0.2485]], "relaxed_in": "r²SCAN+rVV10", "before_relaxation": {"source": "a measured one from the Crystallography Open Database", "space_group": "P2_1/c", "cell": {"a": 3.898, "b": 25.651, "c": 7.532, "beta": 109.17}, "sites": [["Pd", "2a", 0, 0, 0], ["C", "4e", 0.0413, 0.1565, 0.8148], ["C", "4e", 0.0963, 0.1103, 0.9149], ["C", "4e", 0.2173, 0.6568, 0.8651], ["C", "4e", 0.2862, 0.704, 0.9777], ["C", "4e", 0.3404, 0.567, 0.8278], ["C", "4e", 0.4086, 0.6118, 0.9374], ["N", "4e", 0.0919, 0.5663, 0.6538], ["N", "4e", 0.3447, 0.7409, 0.0702], ["H", "4e", 0.1748, 0.187, 0.8665], ["H", "4e", 0.2732, 0.1094, 0.0367], ["H", "4e", 0.4164, 0.1117, 0.4401], ["H", "4e", 0.4716, 0.536, 0.8764], ["Cl", "4e", 0.1308, 0.5433, 0.2605]]}}, "values": {"formation_energy_eV_per_atom": -0.004, "energy_above_hull_meV_per_atom": 314, "cohesive_energy_eV_per_atom": 5.09, "band_gap_eV": 1.7, "gap_is_direct": false, "least_direct_gap_eV": 1.71, "density_g_per_cm3": 1.88, "volume_Å3_per_atom": 12.58, "magnetic_order": "none", "covalent_groups_of_non_metals_per_formula_unit": {"C6H4N2": 2}, "dimensions_of_bonding": 0, "is_polar": false, "nearest_neighbours_Å": {"C–H": 1.08, "C–N": 1.16, "C–C": 1.38, "Pd–N": 2.01, "Pd–Cl": 2.32}, "neighbours": {"Pd": "2 N at 2.01 Å (180° apart) and 2 Cl at 2.32 Å [PdN₂Cl₂ square]", "C1 and C6": "1 H at 1.08 Å and 2 C at 1.38 to 1.40 Å (C–C–C 118 to 119°)", "C2 and C5": "1 H at 1.08 Å, 1 N at 1.34 Å and 1 C at 1.38 Å (N–C–C 122°)", "C3": "3 C (1 at 1.39, 1 at 1.40 and 1 at 1.42 Å)", "C4": "1 N at 1.16 Å and 1 C at 1.42 Å (N–C–C 178°)", "N1": "2 C at 1.34 Å (120° apart) and 1 Pd at 2.01 Å", "N2": "1 C at 1.16 Å", "H1, H2, H3 and H4": "1 C at 1.08 Å", "Cl": "1 Pd at 2.32 Å"}, "shortest_distances_of_other_pairs_Å": {"Pd–Pd": 3.78}, "lowest_mixture_of_other_formulas": [{"formula": "NH4Cl", "space_group": "P-43m", "share_of_atoms": 0.444, "formation_energy_eV_per_atom": -0.706, "structure_is_from": "the Materials Project"}, {"formula": "C", "share_of_atoms": 0.444}, {"formula": "N2", "space_group": "P4_2/mnm", "share_of_atoms": 0.074, "formation_energy_eV_per_atom": -0.047, "structure_is_from": "the Materials Project"}, {"formula": "Pd", "share_of_atoms": 0.037}], "energy_above_that_mixture_meV_per_atom": 314}, "measured": ["Measured at 150 K: a = 3.898 Å, b = 25.651 Å, c = 7.532 Å and β = 109.17° (Barnett et al., Acta Crystallographica E, 2002; COD 2201547). The relaxed volume is 4.5% smaller. In the measured cell, the relaxed fractional coordinates put every atom but H within 0.11 Å of its measured place, and every H within 0.24 Å. A measured place of H is often rough, above all where it was found with X-rays, which hardly see H and put it too near the atom that it is bonded to."], "notes_on_the_results": {"notes": ["DFT reaches this structure both by itself and after a learned potential has taken the relaxation's first steps. No distortion of lower symmetry was looked for, except any that an order of spins or orbitals brings, so the crystal may be unstable against one.", "The strongest bonds, judged by their lengths, form separate PdC₁₂N₄H₈Cl₂ groups, and the shortest contact between those is N–H at 2.38 Å. Between atoms other than H it is C–N at 3.21 Å.", "No moments survive from a start with parallel spins.", "The band gap is indirect, from the zone-boundary point k = (0.5, 0, 0) to a point near k = (0.5, 0, −0.21). At their nearest, the two edges' k-points lie 0.19 Å⁻¹ apart. The least direct gap lies at a point near k = (0.52, 0, −0.11). Here k is in the reciprocal axes of the conventional cell.", "In our tests on crystals of molecules, so narrow a gap in r²SCAN+rVV10 was typically 25 to 40% narrower than HSE06's."]}, "run_times": {"relaxation_and_ground_state": ["The learned potential PET-MAD, first guess at the structure, which DFT may not use (54 atoms): 24 s on 4 vCPUs (Intel Xeon).", "r²SCAN+rVV10 single point, 2 runs (54 atoms, 18 k-points, spin-polarised): 10 to 12 s each on 16 vCPUs (AMD EPYC).", "r²SCAN+rVV10 relaxation, 5 runs (54 atoms): from 8 s (15 k-points, 5 steps) to 22 s (18 k-points, 11 steps) on 16 vCPUs (AMD EPYC), summing to 77 s.", "r²SCAN+rVV10 single point with band energies, 3 runs (54 atoms, 18 k-points): from 8 s (bands at 11 k-points) to 17 s (bands at 43 k-points) on 16 vCPUs (AMD EPYC), summing to 41 s.", "Together these used 39 vCPU-minutes."]}}